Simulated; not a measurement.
{"formula": "RbAgCoBr5", "space_group": "C2/c", "property": "refractive index and optical absorption", "method": {"name": "r²SCAN+U+rVV10 by independent particles, moved to HSE06's gap, without excitons, local fields, phonons or spin–orbit coupling", "program": "dft", "known_error": "We have no test on magnets, and in our tests on 54 other crystals with direct gaps over 1.2 eV, it missed the refractive index measured below the gap by 3% on average."}, "notes": ["HSE06 can hold up moments and open a false gap in a compound that is really a metal, as many with one d electron or a mixed valence are.", "The onsets share the error of HSE06's gap. In our tests on 44 magnetic insulators of 3d metals, HSE06 missed the measured gap, mostly an edge of absorption, by 0.7 eV on average, and was usually too wide.", "The remaining notes are on the crystal's structure and ground state.", "In our tests on five chlorides and bromides, the gap in r²SCAN with a U was up to 1.5 eV too narrow.", "r²SCAN+U+rVV10 can choose the wrong magnetic order, or give one to a crystal that really has none."], "caution": "Some of these results are doubtful; see the notes after them.", "structure": {"cell": {"a": 9.487, "b": 12.063, "c": 9.362, "beta": 110.62}, "sites": [["Rb", "4e", 0, 0.3635, 0.25], ["Ag", "4a", 0, 0, 0], ["Co", "4e", 0, 0.6982, 0.25], ["Br", "4e", 0, 0.0806, 0.25], ["Br", "8f", 0.1252, 0.1926, 0.6112], ["Br", "8f", 0.1773, 0.4096, 0.9481]], "relaxed_in": "r²SCAN+U+rVV10 (U = 2.3 eV on Co)", "starting_structure": "a calculated one from the Alexandria database"}, "values": {"refractive_index_at_long_wavelengths": 3.03, "electronic_permittivity": 9.2, "refractive_index_at_589_nm": 1.85, "refractive_index_at_589_nm_by_polarisation": {"at 6° from c": 1.47, "nearly perpendicular to the bc plane": 1.88, "along b": 2.47}, "birefringence_at_long_wavelengths": 2.36, "birefringence_at_589_nm": 1.006, "abbe_number": null, "onset_of_direct_absorption_at_1_per_μm_eV": 0.87, "onset_above_band_gap_eV": 0.01, "onset_of_direct_absorption_at_10_per_μm_eV": 0.87, "direct_absorption_at_589_nm_per_μm": 17, "efficiency_of_an_ideal_solar_cell_0.5_μm_thick_by_direct_absorption_percent": 27.8}, "ground_state": {"method": "r²SCAN+U+rVV10", "program": "dft", "energy_above_hull_meV_per_atom": 59, "magnetic_order": "antiferromagnetic"}, "notes_on_the_results": {"notes": ["Every transition is moved up by 0.69 eV, which makes the least direct gap 0.87 eV, as in HSE06. That is also its band gap.", "The transition across r²SCAN+U+rVV10's least direct gap is weak: its Kane energy 2|p|²/m is 0.26 eV, as a mean over polarisations. Several states lie at each end, and the Kane energy is summed over those at one end. No transition at that point up to 3.0 eV higher has a mean Kane energy of 1 eV. But absorption is strong just above that gap, so the transition across the least direct gap doesn't describe the edge.", "The polarisations' onsets lie close together: their spread, from where one reaches 1 per μm to where all do, is 0.04 eV.", "Up to 8 eV, the mean ε₂, smoothed by 0.1 eV, has peaks of 23 at 0.9 eV, 3.1 at 2.5 eV and 1.1 at 3.5 eV.", "Light of 589 nm lies above the direct gap, so the index there is the real part of a complex one, which we haven't tested and which can change fast with the wavelength. The mean index doesn't rise from 656 nm to 486, where it is 1.91 and 1.62, so it has no Abbe number.", "Sunlight (AM1.5G) offers 52.1 mA/cm² above the band gap of 0.87 eV, of which a film 500 nm thick on a mirror, with no reflection at its front, absorbs 52.1. With only the radiative loss of a perfect absorber with that gap, a film's efficiency would be 27.8%. That is as uncertain as the absorption near the edge.", "The shift exceeds the gap that it corrects, so the strength of the absorption near the edge is uncertain. Where that absorption is strong, the index is uncertain too, even at long wavelengths. In a magnet one shift for all transitions is crude, and those within an ion's own shell, which colour many such crystals, are missing."]}, "run_times": {"this_property": ["HSE06 single point with band energies, 3 runs (32 atoms, 6 k-points, spin-polarised): from 2.3 min to 2.8 min (both of those: bands at 7 k-points) on 32 vCPUs (Intel Xeon), summing to 7.7 min.", "PBEsol+U single point, 2 runs (32 atoms, 4 k-points, spin-polarised): 35 to 36 s each on 4 vCPUs (Intel Xeon).", "PBEsol+U search for the lowest filling of the orbitals (32 atoms, 4 k-points, spin-polarised, light settings): 7.0 min on 4 vCPUs (Intel Xeon).", "r²SCAN+U+rVV10 single point with independent-particle optics (32 atoms, 96 k-points, 354 bands, k·p interpolation between the k-points, spin-polarised): 16 min on 16 vCPUs (Intel Xeon).", "r²SCAN+U+rVV10 single point with independent-particle optics (32 atoms, 96 k-points, 1 k-point for the optics, 62 empty bands, spin-polarised): 10 min on 16 vCPUs (Intel Xeon).", "Together these used 12 vCPU-hours."]}}